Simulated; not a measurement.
{"material": "amorphous SiO₂/largely crystalline HfO₂ with an oxide layer of 75% Zr and 25% Ti", "family": "dipole layers between amorphous silica and largely crystalline hafnia", "design": {"dopant": "Zr", "codopant": "Ti", "share": 25}, "added_cations_1e14_per_cm2": {"Ti": 1.81, "Zr": 5.44}, "method": "Learned potentials made this structure. NEP89 quenched the two films, and PET-MAD relaxed them, and then, with every mass set to 25 u, melted the middle of the stack at 5000 K, held it at 3200 K for 4.5 ps, cooled it to 1400 K in 9 ps and then to 100 K, and relaxed it. r²SCAN at 500 eV (PAW, Γ point, dipole correction) then relaxed it for up to 12 steps, towards 0.12 eV/Å. Atoms tagged 0 stayed where the potentials put them, and those tagged 2 moved as one body. The undoped stacks' and crystalline oxides' values were calculated beforehand in the DFT code, with the same PAW files. A threshold shift is the vacuum step of a blank, which is the same stack with a layer of HfO₂, less this stack's.", "check_against_measurements": "This method missed its check: for six elements, differences between mean shifts were 0.32 V off, where 0.25 was allowed and predicting no change gives 0.44. That supports a large change's direction, and not its size. The other quantities are unchecked. Measured with Ti alone, in other stacks: about +0.25 V for 1 nm of its oxide (Maeng et al., Applied Physics Letters 96, 082905, 2010). No measured shift was compared for Zr.", "limits": "There is no silicon channel, gate metal or fixed charge, and the layer was put at the interface by hand. The potentials have no explicit long-range electrostatics. PET-MAD's energies favour large dipoles more than r²SCAN's do, so it probably exaggerates differences between layers. The slab's free faces can set its gap. The melt's height is fixed by an assumed volume for each oxide, which the added thickness mostly repeats.", "note": "This is one small glass. Its step scatters from glass to glass by 0.6 to 1.2 V, depending on the layer, so only the mean of many is a prediction. A state's shares are as the DFT code divides it among the atoms, and another division would give other shares.", "zero_of_the_shifts": "The blank only adds HfO₂ to HfO₂, which should shift nothing, yet its vacuum step lies 0.26 ± 0.05 V from that of the stack with no layer, for an unknown cause. So the zero of these shifts is unsure by about that much, and those from the blank were mostly more negative than the measured ones. This layer's mean shift is negative from the blank and positive from the stack with no layer, so the calculation doesn't show which way it moves a threshold.", "threshold_shift_of_all_cells_V": {"mean": -0.047, "standard_error": 0.061, "cells": 127, "mean_from_the_stack_with_no_layer": 0.218}, "r2SCAN": {"vacuum_step_hafnia_less_silica_eV": -2.719, "slab_gap_eV": 2.809, "highest_filled_state_shares": {"O": 0.96, "Si": 0.03, "Hf": 0.0, "Ti": 0.0, "Zr": 0.01}, "lowest_empty_state_shares": {"O": 0.21, "Si": 0.0, "Hf": 0.02, "Ti": 0.71, "Zr": 0.06}, "threshold_shift_V": 0.716, "largest_force_left_eV_per_angstrom": 0.09, "dopants": {"Ti": {"effective_coordination_number": 3.71, "oxygen_bond_angstrom": 1.853, "share_of_its_oxygens_on_Si": 0.33, "share_of_its_oxygens_on_Hf": 0.33}, "Zr": {"effective_coordination_number": 5.02, "oxygen_bond_angstrom": 2.082, "share_of_its_oxygens_on_Si": 0.46, "share_of_its_oxygens_on_Hf": 0.35}}, "Si_O_Si_bridges": 40, "oxygens_on_one_Si": 16, "O_O_bonds": 0}, "structure_from_the_learned_potentials": {"cell_angstrom": [10.5, 10.5, 30.0], "elements": "O O Si O Si Si Si O O O O Si O O O O O O O Si O Si O Si O Si Si O O Si O Si O O O O O Si O O Si O Si Si O O Si O O O O Si Si O O O Si O Si O O O O O O O O Si O Si Si O Hf O O Hf O Hf O O Hf O Hf O O O O O Hf Hf O O Hf O O O O Hf O O Hf O O O O O O O Hf Hf O O O O Hf O Hf O Hf Hf O O Hf Hf Hf O O Hf O O Hf O Hf O O O O Hf O Hf O O O O O Ti Zr O O Zr O O O O O O Zr O O Zr O Zr O O Ti O Zr O", "tags": "011100011011011010010101011011011011110001000101111110110001100010011101221111111222212112211211212112111122122121222221122211212222211122112121111111111111111111111111", "positions_angstrom": [[1.367, 3.552, 9.322], [0.709, 4.661, 11.586], [6.931, 4.769, 9.846], [4.289, 3.685, 11.724], [2.68, 0.043, 7.527], [1.785, 3.06, 7.826], [7.221, 2.867, 6.211], [4.48, 9.384, 13.544], [8.736, 8.87, 11.107], [1.906, 1.447, 7.759], [6.252, 9.528, 11.667], [1.286, 7.163, 14.869], [5.672, 4.278, 8.914], [0.592, 8.616, 14.711], [4.612, 6.155, 13.128], [3.459, 10.0, 8.873], [6.718, 6.337, 14.993], [0.466, 3.497, 6.901], [2.461, 7.602, 8.853], [0.925, 1.39, 15.978], [6.526, 1.433, 5.81], [0.003, 7.536, 17.401], [8.234, 2.994, 7.563], [7.571, 9.95, 10.837], [9.153, 5.465, 6.833], [5.283, 4.875, 12.301], [7.556, 10.257, 15.51], [6.089, 9.77, 7.044], [7.967, 0.955, 11.174], [4.671, 9.761, 11.927], [8.081, 5.749, 9.152], [10.351, 8.808, 11.095], [10.101, 2.376, 10.749], [5.876, 3.805, 6.424], [0.6, 0.747, 14.526], [0.285, 7.268, 11.33], [6.127, 5.525, 11.052], [0.955, 3.246, 10.852], [10.291, 7.312, 8.146], [7.688, 7.738, 7.622], [4.943, 3.433, 7.735], [8.826, 10.003, 14.498], [8.811, 6.591, 7.954], [9.366, 3.856, 6.681], [3.839, 0.305, 6.38], [3.853, 8.66, 11.024], [5.399, 0.698, 6.776], [2.1, 2.355, 11.586], [9.093, 5.792, 12.797], [8.659, 2.852, 12.861], [8.674, 5.37, 17.203], [0.112, 5.974, 12.323], [8.586, 2.438, 11.317], [5.242, 8.067, 8.834], [7.693, 3.485, 10.46], [1.453, 6.708, 20.766], [3.756, 8.474, 9.405], [8.5, 3.417, 5.292], [6.584, 8.789, 8.211], [4.252, 0.794, 11.533], [9.027, 8.068, 17.022], [1.533, 9.385, 7.231], [3.312, 3.668, 7.524], [7.314, 9.8, 9.26], [6.42, 0.731, 14.842], [0.505, 9.265, 9.624], [5.182, 1.82, 7.966], [10.381, 9.899, 14.0], [10.406, 2.506, 16.534], [3.631, 2.231, 12.105], [1.046, 8.33, 8.41], [0.205, 9.749, 12.401], [8.446, 9.594, 23.174], [4.948, 0.53, 24.701], [5.18, 4.156, 20.915], [1.2, 10.496, 19.026], [1.5, 9.247, 20.886], [4.956, 5.28, 19.196], [8.376, 9.305, 21.013], [2.86, 7.284, 15.33], [10.113, 2.59, 20.584], [10.193, 5.462, 22.893], [1.441, 4.343, 23.178], [3.196, 0.206, 22.89], [3.194, 5.454, 22.883], [7.885, 0.503, 16.972], [10.196, 0.212, 22.882], [6.608, 9.236, 19.039], [1.506, 5.167, 19.326], [6.695, 6.93, 24.275], [1.443, 0.528, 24.702], [3.496, 9.111, 18.906], [4.931, 0.051, 19.414], [1.441, 2.971, 24.652], [3.226, 6.421, 18.909], [1.364, 1.413, 20.691], [4.94, 2.972, 24.656], [8.499, 5.223, 19.234], [3.193, 2.928, 22.696], [6.748, 8.838, 15.699], [6.693, 2.666, 20.617], [8.442, 5.782, 24.708], [4.887, 1.665, 16.764], [1.416, 3.975, 21.045], [10.068, 4.443, 14.859], [3.187, 1.306, 18.865], [10.194, 8.185, 22.695], [6.694, 8.183, 22.692], [6.731, 7.898, 20.549], [10.195, 6.932, 24.28], [4.945, 5.781, 24.697], [4.916, 9.35, 21.047], [10.196, 2.936, 22.694], [8.416, 4.026, 21.041], [3.195, 6.927, 24.271], [3.195, 8.18, 22.687], [10.196, 1.679, 24.276], [6.696, 0.211, 22.884], [6.696, 1.677, 24.28], [3.052, 2.462, 20.699], [8.356, 1.46, 20.792], [8.446, 0.529, 24.702], [1.444, 9.594, 23.174], [3.195, 1.677, 24.28], [10.244, 7.917, 20.609], [3.21, 3.902, 19.315], [8.444, 8.224, 24.648], [3.19, 7.857, 20.541], [4.944, 8.222, 24.645], [8.447, 2.97, 24.65], [4.944, 4.339, 23.177], [6.696, 5.458, 22.886], [8.445, 4.346, 23.18], [1.672, 4.383, 17.354], [2.463, 1.968, 15.87], [4.984, 6.827, 20.692], [1.447, 8.222, 24.646], [4.946, 9.593, 23.174], [4.872, 1.518, 20.859], [8.353, 0.056, 19.225], [1.447, 5.781, 24.704], [10.024, 9.242, 19.118], [6.69, 2.932, 22.699], [10.194, 4.039, 19.135], [4.962, 7.254, 16.775], [3.343, 8.166, 17.12], [6.711, 2.5, 17.088], [3.816, 1.971, 13.684], [1.066, 0.257, 17.11], [8.117, 4.389, 13.949], [8.5, 6.77, 20.621], [7.063, 3.746, 18.882], [6.561, 1.28, 19.016], [0.473, 6.508, 16.174], [6.262, 4.152, 13.319], [1.16, 6.283, 13.555], [3.304, 2.978, 17.394], [6.717, 6.42, 18.8], [10.377, 6.589, 18.792], [4.969, 7.427, 14.587], [10.045, 1.226, 19.035], [4.422, 0.67, 15.007], [3.769, 9.611, 16.233], [7.618, 3.39, 15.734], [10.292, 4.355, 16.516], [4.965, 4.134, 17.444], [7.224, 7.089, 16.735], [1.425, 8.306, 17.655]]}, "structure_after_r2SCAN": {"cell_angstrom": [10.5, 10.5, 30.0], "elements": "O O Si O Si Si Si O O O O Si O O O O O O O Si O Si O Si O Si Si O O Si O Si O O O O O Si O O Si O Si Si O O Si O O O O Si Si O O O Si O Si O O O O O O O O Si O Si Si O Hf O O Hf O Hf O O Hf O Hf O O O O O Hf Hf O O Hf O O O O Hf O O Hf O O O O O O O Hf Hf O O O O Hf O Hf O Hf Hf O O Hf Hf Hf O O Hf O O Hf O Hf O O O O Hf O Hf O O O O O Ti Zr O O Zr O O O O O O Zr O O Zr O Zr O O Ti O Zr O", "tags": "011100011011011010010101011011011011110001000101111110110001100010011101221111111222212112211211212112111122122121222221122211212222211122112121111111111111111111111111", "positions_angstrom": [[1.367, 3.552, 9.322], [0.748, 4.6, 11.589], [6.973, 4.722, 9.819], [4.393, 3.652, 11.698], [2.68, 0.043, 7.527], [1.785, 3.06, 7.826], [7.221, 2.867, 6.211], [4.585, 9.393, 13.506], [8.779, 8.84, 11.11], [1.906, 1.447, 7.759], [6.312, 9.466, 11.656], [1.466, 7.158, 14.763], [5.672, 4.278, 8.914], [0.784, 8.616, 14.643], [4.728, 6.127, 13.108], [3.459, 10.0, 8.873], [6.923, 6.316, 14.886], [0.466, 3.497, 6.901], [2.461, 7.602, 8.853], [1.13, 1.34, 15.862], [6.526, 1.433, 5.81], [0.197, 7.497, 17.28], [8.234, 2.994, 7.563], [7.62, 9.919, 10.825], [9.153, 5.465, 6.833], [5.383, 4.818, 12.311], [7.758, 10.219, 15.42], [6.089, 9.77, 7.044], [8.006, 0.921, 11.192], [4.737, 9.741, 11.878], [8.081, 5.749, 9.152], [10.389, 8.764, 11.066], [10.173, 2.294, 10.763], [5.876, 3.805, 6.424], [0.784, 0.732, 14.404], [0.335, 7.223, 11.26], [6.25, 5.46, 11.084], [1.009, 3.193, 10.848], [10.291, 7.312, 8.146], [7.688, 7.738, 7.622], [4.943, 3.433, 7.735], [9.003, 9.972, 14.398], [8.811, 6.591, 7.954], [9.366, 3.856, 6.681], [3.839, 0.305, 6.38], [3.867, 8.65, 11.025], [5.399, 0.698, 6.776], [2.193, 2.331, 11.56], [9.197, 5.826, 12.807], [8.701, 2.882, 12.803], [8.862, 5.386, 17.065], [0.208, 5.952, 12.28], [8.642, 2.401, 11.277], [5.242, 8.067, 8.834], [7.76, 3.426, 10.382], [1.67, 6.612, 20.62], [3.756, 8.474, 9.405], [8.5, 3.417, 5.292], [6.584, 8.789, 8.211], [4.346, 0.771, 11.454], [9.227, 8.061, 16.921], [1.533, 9.385, 7.231], [3.312, 3.668, 7.524], [7.314, 9.8, 9.26], [6.633, 0.76, 14.836], [0.505, 9.265, 9.624], [5.182, 1.82, 7.966], [10.556, 9.878, 13.915], [10.626, 2.462, 16.416], [3.731, 2.196, 12.049], [1.046, 8.33, 8.41], [0.327, 9.705, 12.329], [8.667, 9.475, 23.008], [5.169, 0.41, 24.535], [5.394, 4.057, 20.754], [1.45, 10.412, 18.874], [1.719, 9.15, 20.752], [5.163, 5.218, 19.05], [8.585, 9.208, 20.851], [3.038, 7.281, 15.23], [10.338, 2.503, 20.41], [10.414, 5.343, 22.727], [1.662, 4.224, 23.012], [3.417, 0.087, 22.724], [3.415, 5.334, 22.717], [8.151, 0.432, 16.875], [10.417, 0.092, 22.716], [6.825, 9.156, 18.862], [1.715, 5.096, 19.167], [6.917, 6.81, 24.109], [1.665, 0.409, 24.537], [3.676, 9.063, 18.793], [5.145, -0.016, 19.245], [1.662, 2.851, 24.486], [3.436, 6.368, 18.743], [1.587, 1.32, 20.548], [5.162, 2.852, 24.49], [8.707, 5.152, 19.082], [3.414, 2.808, 22.53], [6.932, 8.813, 15.588], [6.915, 2.578, 20.445], [8.664, 5.663, 24.543], [5.067, 1.644, 16.668], [1.634, 3.874, 20.879], [10.264, 4.394, 14.708], [3.387, 1.242, 18.712], [10.415, 8.066, 22.53], [6.916, 8.064, 22.526], [6.944, 7.824, 20.381], [10.416, 6.813, 24.114], [5.166, 5.661, 24.532], [5.154, 9.262, 20.879], [10.417, 2.816, 22.529], [8.632, 3.932, 20.885], [3.417, 6.808, 24.105], [3.416, 8.06, 22.521], [10.417, 1.559, 24.11], [6.918, 0.091, 22.718], [6.917, 1.557, 24.114], [3.27, 2.377, 20.521], [8.576, 1.371, 20.614], [8.667, 0.409, 24.536], [1.666, 9.474, 23.008], [3.416, 1.557, 24.114], [10.46, 7.829, 20.453], [3.425, 3.849, 19.158], [8.665, 8.104, 24.482], [3.4, 7.768, 20.393], [5.165, 8.102, 24.479], [8.668, 2.851, 24.484], [5.165, 4.219, 23.011], [6.917, 5.339, 22.72], [8.666, 4.226, 23.014], [1.871, 4.354, 17.2], [2.666, 1.907, 15.761], [5.192, 6.741, 20.544], [1.668, 8.103, 24.48], [5.167, 9.473, 23.008], [5.09, 1.425, 20.695], [8.594, -0.022, 19.046], [1.668, 5.662, 24.538], [10.257, 9.174, 18.988], [6.911, 2.812, 22.533], [10.406, 3.978, 18.98], [5.156, 7.181, 16.652], [3.543, 8.102, 17.02], [6.923, 2.406, 16.943], [3.98, 1.916, 13.617], [1.273, 0.18, 16.963], [8.208, 4.412, 13.904], [8.718, 6.683, 20.472], [7.293, 3.668, 18.718], [6.772, 1.208, 18.852], [0.647, 6.477, 16.044], [6.314, 4.098, 13.382], [1.317, 6.289, 13.45], [3.513, 2.984, 17.228], [6.922, 6.357, 18.676], [10.589, 6.528, 18.653], [5.156, 7.421, 14.501], [10.284, 1.156, 18.876], [4.606, 0.624, 14.926], [4.026, 9.562, 16.183], [7.922, 3.372, 15.7], [10.456, 4.306, 16.357], [5.184, 4.116, 17.287], [7.438, 7.056, 16.627], [1.631, 8.244, 17.549]]}, "run_times": ["melt and quench of 2 cells with the learned potential PET-MAD, 64 runs (168 atoms): 2,771 to 4,837 s each on 4 vCPUs (AMD EPYC, Intel Xeon).", "r²SCAN relaxation, 128 runs (168 atoms): 106 to 725 s each on 16 vCPUs (AMD EPYC, Intel Xeon).", "HSE06 single point, 4 runs (168 atoms): 511 to 561 s each on 16 vCPUs (AMD EPYC)."]}